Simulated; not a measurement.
{"formula": "Rb2OsF6", "space_group": "P-3m1", "property": "magnetic ordering temperature, exchange couplings and magnons", "method": {"name": "r²SCAN fit to collinear orders' energies, with a classical Monte Carlo", "program": "The DFT code and UppASD 6.0.2", "known_error": "On insulators in our tests, it came within a quarter of the measured ordering temperature for 8 of 17, and was mostly too high."}, "notes": ["These values belong to the calculated collinear order, which may well not be the real one, and another order would have others.", "The couplings are from the energies of collinear orders, with the relaxed crystal held. 12 runs were made, in cells of up to 36 atoms. The k-meshes have 32 to 75 points. The order's distortion, which is averaged out of the structure, is left out of these runs too. It lowers the calculated order, so the model can understate that order's stability and its ordering temperature.", "The Curie–Weiss temperature is much rougher than an ordering temperature, and can have the wrong sign where couplings compete.", "With the same couplings, quantum spins S would have mean-field and Curie–Weiss temperatures (S + 1)/S times as large as these classical ones.", "The values leave out spin–orbit coupling.", "The remaining notes are on the crystal's structure and ground state.", "The magnetic orders were compared without spin–orbit coupling, which is strong on Os, and can change which is lowest.", "r²SCAN can choose the wrong magnetic order, or give one to a crystal that really has none."], "caution": "Some of these results are doubtful; see the notes after them.", "structure": {"cell": {"a": 5.989, "c": 4.738}, "sites": [["Rb", "2d", "1/3", "2/3", 0.2915], ["Os", "1a", 0, 0, 0], ["F", "6i", 0.1582, 0.8418, 0.7767]], "relaxed_in": "r²SCAN", "starting_structure": "a calculated one, made by putting other elements into a structure from the Materials Project or the Crystallography Open Database and relaxing it with the learned potential PET-OMat"}, "values": {"neel_temperature_K": null}, "ground_state": {"method": "r²SCAN", "program": "dft", "energy_above_hull_meV_per_atom": 0, "magnetic_order": "antiferromagnetic"}, "notes_on_the_results": {"notes": ["Those differ slightly, which adds to the error of any difference between the runs, and can by itself fail a check.", "The fit is too poor for any of the figures below to be given as a value. Such a misfit comes from couplings of more than two spins, from orbitals that are filled differently in different orders, or from longer couplings than could be fitted.", "They are fitted to E = −Σ J e·e over pairs of unit vectors, so a positive J favours parallel spins. There are 3 couplings, out to 7.6 Å, which take in those of longer bonds. Of the couplings, 1 is too small to tell from none, and taken as none. The fit misses the energies by 1.7 meV per spin, where those energies span 9.3 meV per spin. The spins are Os 2.0 μB, by the orders' net moments.", "The chief couplings in meV, each with the first atom's number of such neighbours and how their spins lie: Os–Os −3.33 (2 at 4.74 Å, opposed), +0.81 (12 at 7.64 Å, 33% opposed).", "All of one atom's couplings add up to: Os +9.89 meV. In such a sum each counts as positive where it favours this order. In the model, parallel spins lie 3.4 meV per spin above this order, with the structure held.", "Cooled in UppASD, the model ends in a spiral or canted state, 0.80 meV per spin below this order. That gain is 14.0% of the cooled state's energy. In that state the Os–Os pairs at 7.64 Å that are opposed in this order have a mean cosine of +0.50, and the Os–Os pairs at 7.64 Å that are parallel in this order have a mean cosine of +0.50. The gain is under twice what the fit misses its own energies by, so it doesn't show which state is really lower.", "In a classical Monte Carlo (UppASD) the cooled state orders at 27 K, against 44 K in mean field. That state isn't the collinear order that was calculated. The Curie–Weiss temperature is +12 K for these classical spins.", "The remaining notes are on the crystal's structure and ground state.", "In its magnetic order, a distortion strains the crystal by up to 2.1% and shifts atoms by up to 0.09 Å, which is averaged out in the structure that is given.", "Without a U, the gap in r²SCAN of a compound with moments on an open d shell can be several times too narrow.", "By the formula's charges, its Os has four 5d electrons, and in an octahedron spin–orbit coupling usually leaves such an ion with no moment (J = 0). So the real crystal may well have no moments on Os, and no order of them. In our tests K₂OsBr₆ and Ba₂YIrO₆ kept their moments even with the coupling, though both are really non-magnetic (Warzanowski et al., doi:10.1103/PhysRevB.108.125120, 2023; and Hammerath et al., arXiv:1707.06027, 2017)."]}, "run_times": {"this_property": ["r²SCAN single point, 10 runs (spin-polarised): from 14 s (18 atoms, 60 k-points) to 90 s (36 atoms, 32 k-points) on 16 vCPUs (Intel Xeon), summing to 6.1 min.", "r²SCAN single point, 2 runs (18 atoms, 75 k-points, spin-polarised): 25 to 35 s each on 4 vCPUs (Intel Xeon).", "UppASD, classical Heisenberg Monte Carlo temperature scan with the model's ground state (2 spins and 14 couplings per cell, supercells of some thousands of spins): 38 s on 16 vCPUs (AMD EPYC).", "Together these used 1.9 vCPU-hours."]}}